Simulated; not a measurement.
{"series": "Guests put into the same voids of amorphous Ru₄₆W₂₈N₂₆, in which only the guest changes", "guest": "Mo", "host": "amorphous Ru₄₆W₂₈N₂₆", "what": "One extra Mo atom, put in turn into each cell's roomiest void and the roomiest that lies 4.5 Å or more from that, and the lowest way that was found out of the place in which it comes to rest. That can be the site of a host atom, which it has pushed away. These are single hops, often uphill or with neighbours moving too, and not a path across the film.", "method": "Plane-wave PAW DFT in our DFT code, in neutral cells at the host's own lattice, with a Gaussian smearing of 0.1 eV and no vibrational terms. r²SCAN relaxed the atoms to about 0.025 eV/Å, and ran climbing-image elastic bands to 0.06, at the one k-point (¼, ¼, ¼) and without the program's default test that a top has only one unstable direction. Its energies are single points with a search for lower electronic states, on a shifted 2×2×2 mesh, with a smooth cutoff centred on 510 eV, and are extrapolated to no smearing. PBEsol and RPBE have the same structures, scaled to the host's volume in that functional, with no relaxation or search of their own, so a very low barrier can come out negative. They start from r²SCAN's state, or for a foreign guest from V to Ni afresh, with a moment on it.", "search": "The learned potential PET-MAD-S 1.6 let the guest fall, up to six times, to any lower state that it found within 2 Å or behind a barrier under 0.3 eV. It then pulled it in up to 16 directions until it rested in a well 2 Å or more away, and relaxed up to six of those paths. r²SCAN ran up to four of the lowest. From r²SCAN's start, another learned potential then made bands to up to 32 points around the guest, and r²SCAN ran up to three of the lowest. Where r²SCAN met a lower start, both searches proposed again from there, for up to six rounds in all. r²SCAN's lowest band from the last start that moves the guest 1.8 Å or more is given, with any that ends in a well preferred. In 3 of the voids a like guest's result pointed to a much lower path or site, so its path, or its whole structure with this guest in its place, was tried too, with more rounds from any lower start. ", "definitions": "The solution energy is the cell's with the guest, less the host's and that of an atom of the guest's element. Where the host relaxed to a lower state once the guest was taken out, that state is the reference (host_settled_by_eV). The barrier is the path's top over its start, and the top over the element is the sum of those two. Any settling of the glass along the path counts in its top and end. Where the guest's resting place includes the chief moves of a still lower state, which the same cell reached once a guest was taken out in another run, that one is the reference (host_settled_in_another_run_by_eV). An element's reference is its crystal, relaxed in each functional: body-centred cubic Mo. A rate is (kT/h) exp(−barrier/kT), with that prefactor assumed, for a guest that is already at the start. It ignores the hop back, and so is no rate of diffusion. Neighbours lie within 0.45 Å of the sum of the two covalent radii. Charges and volumes are Bader's, and are null where the program warned of unstable basins at or beside the guest, and for Be, whose charges proved erratic. Moments are Hirshfeld's, and in a host that is otherwise no magnet a small one on the cell alone may be an artefact. atoms_near lists those within 3.6 Å of the guest, by their x, y and z from it in Å. band is at the one k-point, and gives each image's distance of the guest from its start in Å, and its energy in eV. Of the other bands, an unfinished one was usually stopped as too high, so its top is no saddle, and one to no well ends under 0.05 eV below its top. band's_warnings are the program's own codes. estimated_change_at_a_relaxed_volume_eV comes from the pressures and the bulk modulus, and isn't included in any value.", "lab_check": "This missed its check. It rests on three loose measurements of Cu's activation energy, with a mark of 25% on average. The last probably includes the energy of solution, and our mean top over the element is 58% under it. We found no value that we could use for amorphous Ta–N, Ta–Si–N, Ti–Si–N, W–N or a carbide. In 32 scored cases in metallic glasses the same barrier was on average 53% off, and too low in all. So these single hops' barriers and rates shouldn't be taken for those of long-range diffusion. No solution energy was checked.", "known_errors": "Sites differ, so in nitrides and carbides a case's mean solution energy has a standard error of about 0.24 eV (34% of its typical size), and its mean barrier one of 0.23 eV (18%). In other hosts those are 0.16 eV (26%) and 0.18 eV (16%). A missed path leaves a barrier too high, and a missed site leaves a solution energy too high and usually its barrier too low. A settling of the glass that no run exposed counts as binding, and leaves a solution energy too low. The later rounds of the search lowered the first round's top by over 0.1 eV in 161 of 791 voids. In 5% of hops the motion across the top is chiefly the host's, so the barrier of the guest's own step may differ. In 15 cases, a search twice as hard from another seed moved 90 solution energies by a mean of 0.24 eV (31% of their mean size): 22 down and 14 up by over 0.1 eV, and at worst by 2.0. It moved 88 barriers by a mean of 0.29 eV (22% of their mean size): 22 down and 24 up by over 0.1 eV, and at worst by 2.5. It moved those 15 cases' mean barriers by a mean of 0.16 eV (12% of their mean size). Going from the one k-point to the mesh moved 1309 barriers of voids and vacancies by a mean of 0.05 eV (5% of their mean size), and a 3×3×3 mesh then moved 16 voids' barriers by a mean of 0.02 eV (1% of their mean size). VASP's r²SCAN, on the same structures, differed from 23 barriers by a mean of 0.005 eV (0.5% of their mean size). The test of a top's order left 13 voids' barriers unchanged, 12 of them in metallic glasses. Three more, in trial cells of nitrides, gave no comparison, as the repeat found a lower start. No larger cell was tried.", "the_host": {"cells": "3 periodic cells with no surface, chosen from four or five for a low energy and no strong Bragg peak, though so small a cell can be partly ordered or demixed. Learned potentials quenched them from the melt (NEP89, under 1 GPa, at about 9 and 30 K/ps; PET-MAD-S 1.6 at about 200 K/ps), with springs to keep hot anions from pairing. The learned PET-MAD-S 1.6 annealed each briefly and kept whichever of 400 or more local disturbances, swaps of unlike atoms among them, lowered it, and r²SCAN relaxed it to about zero stress. Such a glass can still settle further, and a deposited film can be more porous, less pure or crystalline.", "atoms_in_a_cell": {"N": 28, "Ru": 50, "W": 30}, "in_r²SCAN_without_spin": {"density_g_cm3": 13.04, "one_cell's_rough_bulk_modulus_GPa": 260, "states_at_the_Fermi_level_per_eV_and_atom": 0.58, "mean_Bader_charges_e": {"N": -1.32, "Ru": -0.07, "W": 1.34}}}, "over_the_voids": {"solution_energy_eV": {"count": 6, "mean": {"r²SCAN": -0.04, "PBEsol": -0.18, "RPBE": 0.16}, "r²SCAN's_range": [-1.0, 0.79], "r²SCAN's_standard_error": 0.27, "methods'_agreement_beyond_0.05_eV": {"on_each_member's_sign": {"agree": 5, "disagree": 0, "too_close_to_tell": 1}, "on_each_pair's_order": {"agree": 14, "disagree": 1}}}, "barrier_eV": {"count": 6, "mean": {"PBEsol": 1.53, "RPBE": 1.39}, "r²SCAN's_range": [0.64, 1.98], "r²SCAN's_standard_error": 0.21, "methods'_agreement_beyond_0.05_eV": {"on_each_member's_sign": {"agree": 6, "disagree": 0}, "on_each_pair's_order": {"agree": 14, "disagree": 1}}}, "top_over_the_element_eV": {"count": 6, "mean": {"PBEsol": 1.36, "RPBE": 1.54}, "r²SCAN's_range": [2.77], "r²SCAN's_standard_error": 0.32, "methods'_agreement_beyond_0.05_eV": {"on_each_member's_sign": {"agree": 6, "disagree": 0}, "on_each_pair's_order": {"agree": 11, "disagree": 0, "too_close_to_tell": 4}}}}, "voids": [{"cell": 1, "solution_energy_eV": {"r²SCAN": -1.0, "PBEsol": -0.84, "RPBE": -0.64}, "barrier_eV": {"r²SCAN": 1.92, "PBEsol": 2.03, "RPBE": 1.69}, "top_over_the_element_eV": {"r²SCAN": 0.92, "PBEsol": 1.18, "RPBE": 1.05}, "end_over_start_eV": {"r²SCAN": 1.16, "PBEsol": 1.13, "RPBE": 0.96}, "log10_of_the_hop's_rate_per_s": {"100 °C": {"r²SCAN": -13.1, "PBEsol": -14.5, "RPBE": -10.0, "spread": 4.5}, "400 °C": {"r²SCAN": -1.2, "PBEsol": -2.0, "RPBE": 0.5, "spread": 2.5}}, "in_r²SCAN": {"start's_distance_from_the_void_Å": 0.7, "at_the_start": {"neighbours": {"N": {"count": 4, "shortest_Å": 2.0, "mean_Å": 2.09}, "Ru": {"count": 4, "shortest_Å": 2.54, "mean_Å": 2.81}, "W": {"count": 6, "shortest_Å": 2.86, "mean_Å": 3.17}}, "charge_e": 1.45, "volume_Å³": 11.9, "moment_μB": 0.0}, "host_atoms_displaced_over_1_Å_at_the_start": {"N": 1}, "rise_in_the_cell's_pressure_on_insertion_GPa": 1.14, "estimated_change_at_a_relaxed_volume_eV": {"solution_energy": -0.02, "barrier": -0.07}, "at_the_top": {"neighbours": {"N": {"count": 2, "shortest_Å": 2.07, "mean_Å": 2.09}, "Ru": {"count": 6, "shortest_Å": 2.43, "mean_Å": 2.73}, "W": {"count": 3, "shortest_Å": 2.69, "mean_Å": 3.04}}, "charge_e": 1.14, "volume_Å³": 12.9, "moment_μB": 0.0}, "moving_most_across_the_top": "the guest", "at_the_end": {"neighbours": {"N": {"count": 2, "shortest_Å": 2.15, "mean_Å": 2.19}, "Ru": {"count": 7, "shortest_Å": 2.48, "mean_Å": 2.73}, "W": {"count": 3, "shortest_Å": 2.61, "mean_Å": 3.06}}, "charge_e": 0.98, "volume_Å³": 13.6, "moment_μB": 0.0}, "jump_Å": 2.24, "neighbours_left_behind": 7, "other_atoms_that_moved_over_1_Å": ["N 1.1"], "band": [[0.0, 0.0], [0.2, 0.21], [0.6, 1.11], [1.4, 1.99], [1.7, 1.73], [1.8, 1.49], [1.9, 1.71], [2.0, 1.71], [2.1, 1.57], [2.2, 1.35], [2.2, 1.25]], "other_bands'_tops_eV": ["2.00", "2.23 (unfinished)", "2.50 (unfinished)", "2.81 (unfinished)", "4.10 (unfinished)"], "moved_with_spin": false, "rise_in_the_cell's_pressure_from_start_to_top_GPa": 1.23}}, {"cell": 1, "solution_energy_eV": {"r²SCAN": -0.35, "PBEsol": -0.51, "RPBE": -0.06}, "end_over_start_eV": {"r²SCAN": 0.18, "PBEsol": 0.0, "RPBE": 0.08}, "log10_of_the_hop's_rate_per_s": {"100 °C": {"r²SCAN": -2.9, "PBEsol": -2.8, "RPBE": -1.8, "spread": 1.1}, "400 °C": {"r²SCAN": 4.4, "PBEsol": 4.4, "RPBE": 5.0, "spread": 0.6}}, "in_r²SCAN": {"start's_distance_from_the_void_Å": 0.7, "at_the_start": {"neighbours": {"N": {"count": 4, "shortest_Å": 2.03, "mean_Å": 2.07}, "Ru": {"count": 4, "shortest_Å": 2.37, "mean_Å": 2.75}, "W": {"count": 5, "shortest_Å": 2.98, "mean_Å": 3.28}}, "charge_e": 1.46, "volume_Å³": 12.4, "moment_μB": 0.0}, "host_atoms_displaced_over_1_Å_at_the_start": {}, "rise_in_the_cell's_pressure_on_insertion_GPa": 0.71, "estimated_change_at_a_relaxed_volume_eV": {"solution_energy": -0.01, "barrier": 0.0}, "at_the_top": {"neighbours": {"N": {"count": 2, "shortest_Å": 1.98, "mean_Å": 2.0}, "Ru": {"count": 5, "shortest_Å": 2.41, "mean_Å": 2.83}, "W": {"count": 5, "shortest_Å": 2.81, "mean_Å": 3.3}}, "charge_e": 1.25, "volume_Å³": 14.1, "moment_μB": 0.0}, "moving_most_across_the_top": "the guest", "at_the_end": {"neighbours": {"N": {"count": 3, "shortest_Å": 1.96, "mean_Å": 2.03}, "Ru": {"count": 4, "shortest_Å": 2.65, "mean_Å": 2.84}, "W": {"count": 5, "shortest_Å": 2.76, "mean_Å": 3.01}}, "charge_e": 1.17, "volume_Å³": 14.6, "moment_μB": 0.0}, "jump_Å": 2.85, "neighbours_left_behind": 8, "other_atoms_that_moved_over_1_Å": ["Ru 1.4"], "band": [[0.0, 0.0], [0.5, 0.45], [0.9, 1.24], [1.3, 0.7], [1.6, 0.82], [1.6, 0.77], [1.6, 1.18], [2.0, 0.84], [2.6, 0.74], [2.7, -0.01], [2.9, 0.2]], "band's_warnings": ["neb_end_point"], "other_bands'_tops_eV": ["1.46", "1.80 (unfinished)", "1.92 (unfinished)", "2.11 (unfinished)", "2.21 (unfinished)", "3.73 (unfinished)", "1.88 (unfinished)"], "moved_with_spin": false, "rise_in_the_cell's_pressure_from_start_to_top_GPa": -0.06}}, {"cell": 2, "took_the_site_of_a_host_atom": "W", "solution_energy_eV": {"r²SCAN": 0.79, "PBEsol": 0.62, "RPBE": 0.79}, "barrier_eV": {"r²SCAN": 1.98, "PBEsol": 2.09, "RPBE": 1.93}, "top_over_the_element_eV": {"r²SCAN": 2.77, "PBEsol": 2.71, "RPBE": 2.72}, "end_over_start_eV": {"r²SCAN": 1.23, "PBEsol": 1.14, "RPBE": 1.15}, "log10_of_the_hop's_rate_per_s": {"100 °C": {"r²SCAN": -13.8, "PBEsol": -15.4, "RPBE": -13.2, "spread": 2.2}, "400 °C": {"r²SCAN": -1.7, "PBEsol": -2.5, "RPBE": -1.3, "spread": 1.2}}, "in_r²SCAN": {"start's_distance_from_the_void_Å": 2.3, "at_the_start": {"neighbours": {"N": {"count": 3, "shortest_Å": 2.02, "mean_Å": 2.05}, "Ru": {"count": 6, "shortest_Å": 2.35, "mean_Å": 2.86}, "W": {"count": 5, "shortest_Å": 2.93, "mean_Å": 3.1}}, "charge_e": 1.36, "volume_Å³": 12.2, "moment_μB": 0.0, "atoms_near": "N -1.75 -0.15 -1.00; N 1.18 1.62 0.20; N -1.22 0.58 1.62; Ru 1.76 -1.55 -0.11; Ru 0.19 2.42 -1.33; Ru -0.53 -2.81 0.47; Ru 0.72 -1.67 2.29; W -2.73 -0.76 0.76; Ru -1.09 0.50 -2.82; W 0.28 0.64 2.99; W -0.82 2.65 1.32; W 2.92 0.91 -0.53; Ru 1.65 0.19 -2.68; W -2.66 1.76 -0.92; Ru -2.37 -1.87 -1.87; Ru 2.96 -0.19 2.02"}, "host_atoms_displaced_over_1_Å_at_the_start": {"W": 1}, "rise_in_the_cell's_pressure_on_insertion_GPa": 3.19, "estimated_change_at_a_relaxed_volume_eV": {"solution_energy": -0.18, "barrier": -0.08}, "at_the_top": {"neighbours": {"N": {"count": 2, "shortest_Å": 2.03, "mean_Å": 2.09}, "Ru": {"count": 6, "shortest_Å": 2.26, "mean_Å": 2.93}, "W": {"count": 4, "shortest_Å": 2.7, "mean_Å": 3.04}}, "charge_e": 1.1, "volume_Å³": 13.4, "moment_μB": 0.0, "atoms_near": "N 0.46 1.93 -0.40; N -1.83 0.69 0.89; Ru -0.80 -1.28 -1.69; Ru -0.42 -1.60 1.98; Ru 2.25 0.16 1.47; W -0.42 0.85 2.53; W 2.26 1.29 -1.09; N -2.53 -0.17 -1.73; W -1.41 2.73 0.65; Ru -1.56 -2.89 -0.03; Ru -0.53 2.68 -1.94; N 0.15 2.65 2.06; Ru 0.90 0.47 -3.24; W -3.44 -0.58 0.06; Ru 1.65 2.96 0.93; N 3.57 0.04 -0.21"}, "moving_most_across_the_top": "the guest", "at_the_end": {"neighbours": {"Ru": {"count": 9, "shortest_Å": 2.28, "mean_Å": 2.81}, "W": {"count": 2, "shortest_Å": 2.82, "mean_Å": 2.85}}, "charge_e": 0.74, "volume_Å³": 14.0, "moment_μB": 0.0}, "jump_Å": 2.15, "neighbours_left_behind": 8, "other_atoms_that_moved_over_1_Å": ["Ru 2.2"], "band": [[0.0, 0.0], [0.1, 1.13], [0.4, 1.74], [1.0, 2.16], [1.3, 1.88], [1.7, 1.87], [2.1, 1.3]], "other_bands'_tops_eV": ["2.19", "2.79 (unfinished)", "3.16 (unfinished)", "3.45 (unfinished)", "4.64 (unfinished)", "2.31 (unfinished)"], "moved_with_spin": false, "rise_in_the_cell's_pressure_from_start_to_top_GPa": 0.71}}, {"cell": 2, "solution_energy_eV": {"r²SCAN": 0.47, "PBEsol": 0.23, "RPBE": 0.53}, "barrier_eV": {"RPBE": 1.43}, "top_over_the_element_eV": {"r²SCAN": 1.95, "PBEsol": 1.71, "RPBE": 1.96}, "end_over_start_eV": {"r²SCAN": 0.71, "PBEsol": 0.77, "RPBE": 0.71}, "log10_of_the_hop's_rate_per_s": {"100 °C": {"r²SCAN": -7.1, "PBEsol": -7.1, "RPBE": -6.5, "spread": 0.6}, "400 °C": {"r²SCAN": 2.0, "PBEsol": 2.1, "RPBE": 2.4, "spread": 0.4}}, "in_r²SCAN": {"start's_distance_from_the_void_Å": 1.0, "at_the_start": {"neighbours": {"N": {"count": 3, "shortest_Å": 1.93, "mean_Å": 2.06}, "Ru": {"count": 7, "shortest_Å": 2.47, "mean_Å": 2.82}, "W": {"count": 4, "shortest_Å": 2.52, "mean_Å": 3.01}}, "charge_e": 1.14, "volume_Å³": 11.6, "moment_μB": 0.0}, "host_atoms_displaced_over_1_Å_at_the_start": {}, "rise_in_the_cell's_pressure_on_insertion_GPa": 2.61, "estimated_change_at_a_relaxed_volume_eV": {"solution_energy": -0.12, "barrier": 0.06}, "at_the_top": {"neighbours": {"N": {"count": 3, "shortest_Å": 2.02, "mean_Å": 2.06}, "Ru": {"count": 5, "shortest_Å": 2.41, "mean_Å": 2.76}, "W": {"count": 3, "shortest_Å": 2.74, "mean_Å": 2.86}}, "charge_e": 1.24, "volume_Å³": 11.9, "moment_μB": 0.0, "atoms_near": "N -0.03 0.21 -2.01; N -2.05 0.08 0.03; N -0.36 1.61 1.33; Ru -0.25 -2.15 1.07; Ru 1.19 2.24 0.03; W -1.70 2.13 -0.24; Ru 2.72 -0.12 0.60; W 2.04 0.51 -1.93; Ru 1.54 -2.11 -1.18; W -0.77 -1.61 -2.41; Ru 1.39 -0.56 2.81; N -0.29 -1.61 2.99; Ru -0.53 1.93 -2.84; Ru -3.02 -0.29 1.77"}, "moving_most_across_the_top": "N, 2.0 Å from the guest", "at_the_end": {"neighbours": {"N": {"count": 3, "shortest_Å": 1.95, "mean_Å": 2.15}, "Ru": {"count": 5, "shortest_Å": 2.52, "mean_Å": 2.71}, "W": {"count": 4, "shortest_Å": 2.62, "mean_Å": 2.93}}, "charge_e": 1.14, "volume_Å³": 12.1, "moment_μB": 0.0}, "jump_Å": 2.2, "neighbours_left_behind": 7, "other_atoms_that_moved_over_1_Å": ["W 1.6", "N 1.4"], "band": [[0.0, 0.0], [0.0, 0.23], [0.7, 0.84], [1.0, 0.98], [1.1, 1.32], [1.2, 1.24], [1.3, 1.31], [1.1, 1.1], [1.6, 1.35], [2.1, 0.98], [2.2, 0.67]], "other_bands'_tops_eV": ["1.73", "1.75", "1.95 (unfinished)", "2.56 (unfinished)", "2.77 (unfinished)"], "moved_with_spin": false, "rise_in_the_cell's_pressure_from_start_to_top_GPa": -0.71}}, {"cell": 3, "solution_energy_eV": {"r²SCAN": 0.26, "PBEsol": 0.01, "RPBE": 0.6}, "barrier_eV": {"r²SCAN": 0.64, "PBEsol": 0.67, "RPBE": 0.41}, "top_over_the_element_eV": {"r²SCAN": 0.9, "PBEsol": 0.68, "RPBE": 1.02}, "end_over_start_eV": {"r²SCAN": 0.42, "PBEsol": 0.62, "RPBE": 0.25}, "log10_of_the_hop's_rate_per_s": {"100 °C": {"r²SCAN": 4.2, "PBEsol": 3.9, "RPBE": 7.3, "spread": 3.4}, "400 °C": {"r²SCAN": 8.4, "PBEsol": 8.2, "RPBE": 10.1, "spread": 1.9}}, "host_settled_by_eV": {"r²SCAN": 0.13}, "in_r²SCAN": {"start's_distance_from_the_void_Å": 0.6, "at_the_start": {"neighbours": {"N": {"count": 3, "shortest_Å": 2.1, "mean_Å": 2.17}, "Ru": {"count": 5, "shortest_Å": 2.57, "mean_Å": 2.84}, "W": {"count": 4, "shortest_Å": 2.8, "mean_Å": 2.93}}, "charge_e": 1.13, "volume_Å³": 13.3, "moment_μB": 0.0}, "host_atoms_displaced_over_1_Å_at_the_start": {"N": 1}, "rise_in_the_cell's_pressure_on_insertion_GPa": 0.7, "estimated_change_at_a_relaxed_volume_eV": {"solution_energy": -0.01, "barrier": -0.07}, "at_the_top": {"neighbours": {"N": {"count": 4, "shortest_Å": 2.05, "mean_Å": 2.14}, "Ru": {"count": 6, "shortest_Å": 2.57, "mean_Å": 2.93}, "W": {"count": 3, "shortest_Å": 2.53, "mean_Å": 2.95}}, "charge_e": 1.24, "volume_Å³": 13.0, "moment_μB": 0.0}, "moving_most_across_the_top": "the guest", "at_the_end": {"neighbours": {"N": {"count": 3, "shortest_Å": 2.05, "mean_Å": 2.09}, "Ru": {"count": 5, "shortest_Å": 2.55, "mean_Å": 2.76}, "W": {"count": 3, "shortest_Å": 2.64, "mean_Å": 2.88}}, "charge_e": 1.11, "volume_Å³": 13.7, "moment_μB": 0.0}, "jump_Å": 2.32, "neighbours_left_behind": 8, "other_atoms_that_moved_over_1_Å": [], "band": [[0.0, 0.0], [0.0, 0.02], [0.0, 0.07], [0.4, 0.23], [0.7, 0.21], [0.9, 0.47], [1.4, 0.5], [1.7, 0.59], [2.0, 0.41], [2.3, 0.25]], "other_bands'_tops_eV": ["0.59", "1.89 (unfinished)", "1.96 (unfinished)"], "moved_with_spin": false, "rise_in_the_cell's_pressure_from_start_to_top_GPa": 1.5}}, {"cell": 3, "took_the_site_of_a_host_atom": "Ru", "solution_energy_eV": {"r²SCAN": -0.45, "PBEsol": -0.59, "RPBE": -0.29}, "barrier_eV": {"r²SCAN": 1.72, "PBEsol": 1.78, "RPBE": 1.77}, "top_over_the_element_eV": {"r²SCAN": 1.27, "PBEsol": 1.19}, "end_over_start_eV": {"r²SCAN": 0.87, "PBEsol": 0.72, "RPBE": 0.86}, "log10_of_the_hop's_rate_per_s": {"100 °C": {"r²SCAN": -10.3, "PBEsol": -11.2, "RPBE": -11.0, "spread": 0.9}, "400 °C": {"r²SCAN": 0.3, "PBEsol": -0.2, "RPBE": -0.1, "spread": 0.5}}, "host_settled_in_another_run_by_eV": {"r²SCAN": 0.37}, "in_r²SCAN": {"start's_distance_from_the_void_Å": 2.1, "at_the_start": {"neighbours": {"N": {"count": 1, "shortest_Å": 1.96, "mean_Å": 1.96}, "Ru": {"count": 7, "shortest_Å": 2.49, "mean_Å": 2.7}, "W": {"count": 2, "shortest_Å": 2.93, "mean_Å": 3.08}}, "charge_e": 0.98, "volume_Å³": 13.9, "moment_μB": 0.0, "atoms_near": "N 0.37 -1.38 -1.33; Ru -1.87 1.64 0.11; Ru -1.92 -0.56 1.64; Ru 1.39 2.19 0.30; Ru 0.60 -1.31 2.22; Ru 0.00 1.94 -1.84; Ru -0.17 1.36 2.34; W 2.68 -0.80 0.88; N 2.81 -0.54 -1.18; Ru 0.84 -0.48 -3.05; W -0.94 -2.83 -1.26; N -2.93 1.14 -1.70"}, "host_atoms_displaced_over_1_Å_at_the_start": {"N": 3, "Ru": 2, "W": 1}, "rise_in_the_cell's_pressure_on_insertion_GPa": 1.89, "estimated_change_at_a_relaxed_volume_eV": {"solution_energy": -0.12, "barrier": 0.03}, "at_the_top": {"neighbours": {"N": {"count": 2, "shortest_Å": 2.12, "mean_Å": 2.12}, "Ru": {"count": 7, "shortest_Å": 2.3, "mean_Å": 2.86}, "W": {"count": 3, "shortest_Å": 2.69, "mean_Å": 2.91}}, "charge_e": 1.03, "volume_Å³": 13.1, "moment_μB": 0.0}, "moving_most_across_the_top": "Ru, 2.3 Å from the guest", "at_the_end": {"neighbours": {"N": {"count": 3, "shortest_Å": 2.03, "mean_Å": 2.16}, "Ru": {"count": 6, "shortest_Å": 2.45, "mean_Å": 2.84}, "W": {"count": 4, "shortest_Å": 2.55, "mean_Å": 2.93}}, "charge_e": 1.07, "volume_Å³": 12.4, "moment_μB": 0.0}, "jump_Å": 2.62, "neighbours_left_behind": 5, "other_atoms_that_moved_over_1_Å": ["Ru 2.5"], "band": [[0.0, 0.0], [0.1, 0.03], [0.3, 0.08], [0.9, 0.94], [1.5, 1.04], [1.8, 1.3], [2.0, 1.65], [2.3, 1.4], [2.4, 0.53], [2.3, 0.7], [2.6, 0.76]], "band's_warnings": ["neb_end_point"], "other_bands'_tops_eV": ["3.59 (unfinished)", "4.01 (unfinished)", "4.10 (unfinished)", "4.33 (unfinished)"], "moved_with_spin": false, "rise_in_the_cell's_pressure_from_start_to_top_GPa": -0.33}}], "run_times": ["a search for paths on the learned potential PET-MAD-S 1.6 (109 atoms): 5,397 s on 16 vCPUs (AMD EPYC).", "r²SCAN relaxations and elastic bands in our DFT code, for a guest in a void, 15 runs (109 atoms): 51 to 178 s each on one H200.", "searches for saddles and their ends with a learned potential, and not DFT, 9 runs (109 atoms): 33 to 121 s each on one shared H100.", "r²SCAN relaxations and elastic bands in our DFT code, for a guest in a void, 8 runs (109 atoms): 26 to 71 s each on one H100.", "a search for paths on the learned potential PET-MAD-S 1.6, 4 runs (109 atoms): 1,400 to 4,763 s each on 4 vCPUs (AMD EPYC, Intel Xeon).", "searches for lower electronic states, and single points in r²SCAN, PBEsol and RPBE, in our DFT code, 4 runs (108 to 109 atoms): 50 to 115 s each on one H100.", "searches for lower electronic states, and single points in r²SCAN, PBEsol and RPBE, in our DFT code, 6 runs (108 to 109 atoms): 39 to 137 s each on one H200.", "r²SCAN relaxation of an element's crystal in our DFT code (1 atoms): 9 s on 8 vCPUs (AMD EPYC).", "PBEsol relaxation of an element's crystal in our DFT code (1 atoms): 7 s on 8 vCPUs (AMD EPYC).", "RPBE relaxation of an element's crystal in our DFT code (1 atoms): 6 s on 8 vCPUs (AMD EPYC)."]}